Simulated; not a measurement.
{"formula": "Tl3MnSb2Se6", "space_group": "C2/m", "property": "relaxed structure and formation energy", "method": {"name": "r²SCAN+rVV10", "program": "our DFT code"}, "notes": ["A learned potential took the relaxation's first steps, and DFT finished it. No distortion of lower symmetry was looked for, except any that an order of spins or orbitals brings, so the crystal may be unstable against one.", "The values with spin–orbit coupling rest on a further run, with no atom moved and the spins started along c. All the others leave it out. In our tests on six compounds, our DFT code and VASP differed by 0.01 eV per atom on average in the coupling's effect on the formation energy.", "The hull is built from a list of measured and predicted phases of these elements, in the same method. Most of those were relaxed by a learned potential and then loosely by DFT, which in a few left the potential's cell as it was.", "In our tests the cohesive energies of 22 transition metals missed by 0.4 eV per atom on average, and a compound carries its elements' errors in proportion.", "Without spin–orbit coupling, which lowers free atoms of Tl, Pb, Bi and Po, the cohesive energy is too high.", "The states at the Fermi level are averaged over about 0.1 eV.", "A label such as Tl1 counts that element's sites, in the structure's order.", "Our list of phases has no other structure of this formula, so none was compared.", "Without a U, r²SCAN+rVV10 can turn an insulating sulfide or selenide with moments into a metal, as r²SCAN did GaV₄S₈ in our tests, though most such metals had no gap in HSE06 either.", "r²SCAN+rVV10 can give a metal moments that are too large, or that the real one lacks, and can choose the wrong order."], "structure": {"cell": {"a": 7.044, "b": 12.178, "c": 7.753, "beta": 107.69}, "sites": [["Tl", "2a", 0, 0, 0], ["Tl", "4g", 0, 0.3283, 0], ["Mn", "2d", 0, 0.5, 0.5], ["Sb", "4h", 0, 0.1658, 0.5], ["Se", "4i", 0.2538, 0, 0.7101], ["Se", "8j", 0.2261, 0.3422, 0.7064]], "relaxed_in": "r²SCAN+rVV10", "before_relaxation": {"source": "a calculated one from the Alexandria database", "space_group": "C2/m", "cell": {"a": 7.117, "b": 12.247, "c": 7.908, "beta": 107.39}, "sites": [["Tl", "2a", 0, 0, 0], ["Tl", "4g", 0, 0.3249, 0], ["Mn", "2d", 0, 0.5, 0.5], ["Sb", "4h", 0, 0.1654, 0.5], ["Se", "4i", 0.2603, 0, 0.7081], ["Se", "8j", 0.218, 0.347, 0.6975]]}}, "values": {"formation_energy_eV_per_atom": -0.47, "energy_above_hull_meV_per_atom": 15, "cohesive_energy_eV_per_atom": 3.16, "band_gap_eV": 0.0, "states_at_fermi_level_per_eV_per_atom": 0.37, "unenhanced_sommerfeld_coefficient_mJ_per_K2_per_mol_of_atoms": 0.87, "density_g_per_cm3": 7.26, "volume_Å3_per_atom": 26.4, "magnetic_order": "ferromagnetic", "kind_of_order_is_decided_in_this_method": true, "net_moment_μB_per_formula_unit": 4.08, "formation_energy_with_spin_orbit_eV_per_atom": -0.436, "band_gap_with_spin_orbit_eV": 0.0, "states_at_fermi_level_with_spin_orbit_per_eV_per_atom": 0.38, "dimensions_of_bonding": 3, "is_polar": false, "nearest_neighbours_Å": {"Mn–Se": 2.69, "Sb–Se": 2.86, "Tl–Se": 3.15}, "neighbours": {"Tl1": "6 Se (4 at 3.15 and 2 at 3.27 Å) [TlSe₆ octahedron, angles 75 to 105°]", "Tl2": "6 Se (2 at 3.15, 2 at 3.17 and 2 at 3.25 Å) [TlSe₆ octahedron, angles 75 to 103°]", "Mn": "6 Se (4 at 2.69 and 2 at 2.72 Å) [MnSe₆ octahedron]", "Sb": "6 Se at 2.86 Å [SbSe₆ octahedron, angles 82 to 94°]", "Se1": "1 Mn at 2.72 Å, 2 Sb at 2.86 Å and 3 Tl (2 at 3.17 and 1 at 3.27 Å)", "Se2": "1 Mn at 2.69 Å, 2 Sb at 2.86 Å and 3 Tl (2 at 3.15 and 1 at 3.25 Å)"}, "shortest_distances_of_other_pairs_Å": {"Tl–Tl": 4.0}, "lowest_mixture_of_other_formulas": [{"formula": "TlSbSe2", "space_group": "P2_1/m", "share_of_atoms": 0.667, "formation_energy_eV_per_atom": -0.389, "structure_is_from": "the Materials Project"}, {"formula": "TlMnSe2", "space_group": "R-3m", "share_of_atoms": 0.333, "formation_energy_eV_per_atom": -0.674, "structure_is_from": "OQMD"}], "energy_above_that_mixture_meV_per_atom": 15}, "notes_on_the_results": {"notes": ["Through its 6 Se, each Tl shares edges with 6 Tl, 2 Mn and 4 Sb, and corners with 2 Mn and 4 Sb. Through its 6 Se, Mn shares edges with 6 Tl and 6 Sb, and corners with 6 Tl. Through its 6 Se, Sb shares edges with 6 Tl, 3 Mn and 3 Sb, and corners with 6 Tl.", "The formation energy is relative to hcp Tl, antiferromagnetic δ-Mn (lower in r²SCAN+rVV10 than its usual form), rhombohedral Sb and trigonal Se.", "Its Fermi level lies about 0.4 eV below a gap of about 0.5 eV, with 1 hole between them for every 12 atoms."], "on_the_method": {"known_error": "On compounds with a large volume per atom in our tests, it missed measured formation enthalpies by 0.06 eV per atom and volumes by 1.7% on average. Its competing phases and elements may have used any of our builds. Put on one zero, their energies agreed within 0.13 meV per atom in nine of ten, but about one magnetic run in fifty ended in another state."}}, "run_times": {"relaxation_and_ground_state": ["The learned potential PET-OMat, first guess at the structure, which DFT may not use (12 atoms): 11 s on 4 vCPUs (AMD EPYC).", "Our DFT code, r²SCAN+rVV10 single point (12 atoms, 30 k-points, spin-polarised): 13 s on 4 vCPUs (AMD EPYC).", "Our DFT code, r²SCAN+rVV10 single point, 10 runs (spin-polarised, light settings): from 7 s (12 atoms, 180 k-points) to 60 s (24 atoms, 90 k-points) on 16 vCPUs, summing to 4.3 min.", "Our DFT code, r²SCAN+rVV10 relaxation, 3 runs (spin-polarised): from 26 s (12 atoms, 294 k-points, 4 steps) to 2.2 min (24 atoms, 140 k-points, 5 steps) on 16 vCPUs, summing to 3.5 min.", "Our DFT code, r²SCAN+rVV10 single point with band energies, 2 runs (12 atoms, 294 k-points, spin-polarised): 48 s (bands at 58 k-points) and 57 s (bands at 226 k-points) on 16 vCPUs (Intel Xeon).", "Our DFT code, r²SCAN+rVV10 single point with density of states (12 atoms, 63 k-points, 504-point k-mesh for the density of states, spin-polarised): 35 s on 16 vCPUs (Intel Xeon).", "Our DFT code, r²SCAN+rVV10+SOC single point with density of states (12 atoms, 63 k-points, 504-point k-mesh for the density of states): 1.9 min on 16 vCPUs (Intel Xeon).", "Together these used 3.3 vCPU-hours."]}}